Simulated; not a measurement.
{"formula": "Fe6GaGe", "space_group": "P4/mmm", "property": "phonon-limited electrical resistivity", "method": {"name": "Harmonic phonons and their coupling to each spin's electrons by linear response in PBEsol, without spin–orbit coupling, and then the Boltzmann equation with the spins held in the ground state's order, whose result our own script scales to the converged plasma energies", "program": "dft", "known_error": "It leaves out magnons and disorder of the spins, and in our tests it gave 0.24 to 0.79 times the measured resistivities of seven magnets that are ordered at 300 K, and Fe's current a polarisation of 21%, against 77% measured in a film (arXiv:2412.20531)."}, "notes": ["The mesh of phonons stands for a supercell 12 Å wide.", "The resistivity that is given without an axis is the inverse of the conductivity's mean over directions, any mean free path is a mean too, and each plasma energy a root mean square.", "The current is shared between the spins by Ziman's formula, as if only phonons scattered, and no collision flipped a spin.", "Magnons and disorder of the spins are left out. They add to the resistivity and mix the two spins' currents, the more so the nearer the ordering temperature is, which isn't calculated here.", "A magnet's phonons are interpolated plainly, with no correction from the mesh for the Fermi surface, which can put λ a fifth or more off.", "These numbers are for spins that are held in order, which can itself make directions differ. If the real crystal orders only below 300 K, or not at all, then at 300 K its current isn't polarised, and any disordered moments may scatter more than the phonons do.", "It's in PBEsol since we don't run r²SCAN's linear response on magnets.", "The remaining notes are on the crystal's structure and ground state.", "r²SCAN can give a metal moments that are too large, or that the real one lacks, and can choose the wrong order."], "caution": "Some of these results are doubtful; see the notes after them.", "values": {"resistivity_300K_microohm_cm": 18, "resistivity_by_axis_300K_microohm_cm": {"a": 17, "c": 19}, "current_weighted_mean_free_path_300K_nm": 26, "currents_spin_polarisation_towards_the_majority_percent": 40, "largest_size_of_that_polarisation_along_any_direction_percent": 41, "carriers_by_spin": {"majority": {"plasma_energy_eV": 1.6, "states_at_fermi_level_per_eV_per_atom": 0.068, "electron_phonon_coupling_lambda": 0.052, "transport_electron_phonon_coupling": 0.056}, "minority": {"plasma_energy_eV": 2.6, "states_at_fermi_level_per_eV_per_atom": 0.4, "electron_phonon_coupling_lambda": 0.36, "transport_electron_phonon_coupling": 0.37}}}, "structure": {"cell": {"a": 3.649, "c": 7.276}, "sites": [["Fe", "1a", 0, 0, 0], ["Fe", "1b", 0, 0, 0.5], ["Fe", "4i", 0, 0.5, 0.2503], ["Ga", "1c", 0.5, 0.5, 0], ["Ge", "1d", 0.5, 0.5, 0.5]], "relaxed_in": "r²SCAN", "starting_structure": "a guess, made by putting other elements into another crystal's structure, and relaxing or resizing it with learned potentials"}, "ground_state": {"method": "r²SCAN", "program": "dft", "energy_above_hull_meV_per_atom": 0, "magnetic_order": "ferromagnetic"}, "notes_on_the_results": {"notes": ["The values aren't for the structure given, but for the one to which it relaxes again in PBEsol, where its volume is 4.3% smaller. The moments within its atoms' spheres are 15% below the ground state's, and its net moment is 13.30 μB per formula unit, against the ground state's 14.79.", "Any mean free path isn't scaled to the converged plasma energies, and its convergence wasn't checked. With an eighth of the points on the mesh for the Fermi surface, the resistivity differs by up to 2%. For any spin that carries much of the current, the full mesh's density of states is within 3% of the converged one. The phonons' own mesh wasn't refined. At q = (0, 0, 0.5), q = (0.5, 0, 0.5) and q = (0.5, 0.5, 0.5) in the reciprocal axes of the cell that is given, where a distortion would double the primitive cell, the phonons are merely interpolated, so an instability there could be missed.", "The remaining notes are on the crystal's structure and ground state.", "Learned potentials relaxed some other structures of this formula and put them higher, and DFT didn't calculate them, so one may still be lower."]}, "run_times": {"this_property": ["PBEsol single point, 2 runs (8 atoms, spin-polarised): 3 s (100 k-points) and 10 s (968 k-points) on 4 vCPUs (AMD EPYC).", "PBEsol relaxation (8 atoms, 384 k-points, spin-polarised, 6 steps): 12 s on 4 vCPUs (AMD EPYC).", "PBEsol DFPT electron–phonon coupling with its ground state and Boltzmann resistivity (8 atoms, 432 k-points, 16-point q-mesh, 8,192-point fine k- and q-mesh, spin-polarised): 45 min on 60 vCPUs (Intel Xeon).", "Together these used 45 vCPU-hours."]}}